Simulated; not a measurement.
{"formula": "Rb3Na2CuF9", "space_group": "P-3m1", "property": "magnetocrystalline anisotropy and orbital moments", "method": {"name": "r²SCAN with spin–orbit coupling, by second variation with a local stand-in for r²SCAN's exchange–correlation kernel in the spins' response", "program": "dft", "known_error": "On 20 ferromagnetic metals in our tests, given their measured structures and orders, it had the measured easy direction for 15 and the anisotropy constant within a factor of two for 10, but another order can reverse its sign."}, "notes": ["These values belong to the calculated collinear order, which may well not be the real one, and another order would have others.", "The finest k-mesh has 1,920 points, with 130 empty bands and a smearing of 0.1 eV.", "An element's sites are numbered as they come in the structure.", "The remaining notes are on the crystal's structure and ground state.", "Without a U, r²SCAN can turn an insulating oxide or halide with moments into a metal.", "r²SCAN can give a metal moments that are too large, or that the real one lacks, and can choose the wrong order."], "structure": {"cell": {"a": 5.916, "c": 7.499}, "sites": [["Rb", "1a", 0, 0, 0], ["Rb", "2d", "1/3", "2/3", 0.3227], ["Na", "2d", "1/3", "2/3", 0.8106], ["Cu", "1b", 0, 0, 0.5], ["F", "3e", 0.5, 0, 0], ["F", "6i", 0.1503, 0.8497, 0.6442]], "relaxed_in": "r²SCAN", "starting_structure": "a calculated one from the Alexandria database"}, "values": {"anisotropy_constant_MJ_per_m3": null}, "ground_state": {"method": "r²SCAN", "program": "dft", "energy_above_hull_meV_per_atom": 34, "magnetic_order": "ferromagnetic"}, "notes_on_the_results": {"notes": ["None of the figures below is given as a value, since it is an oxide or a halide that comes out as a metal, which is often false and then spoils the anisotropy.", "Spin–orbit coupling is added to the collinear state by second variation. In r²SCAN the spin moments within atomic spheres are Cu 1.12, F1 0.27, F2 0.11 μB. The net spin moment gives μ₀M = 0.13 T.", "The easy axis comes out as c. Spins at right angles to it, along a, cost 0.218 meV per magnetic atom more, so K = 0.153 MJ/m³, to within about 0.008 from the k-points and their smearing.", "Orbital moments within atomic spheres, in second variation, with the spins along c and then along a, and positive where parallel to the atom's spin: Cu 0.062 and 0.062; F1 0.015 and 0.005 μB.", "The remaining notes are on the crystal's structure and ground state.", "The ground state's Fermi level lies less than 0.1 eV below a gap of about 1.9 eV, with 1 hole between them for every 15 atoms."]}, "run_times": {"this_property": ["r²SCAN single point with force-theorem magnetic anisotropy, 2 runs (15 atoms, 240 k-points, spin-polarised): 60 s and 2.9 min (1,920-point k-mesh for the non-self-consistent bands) on 16 vCPUs (Intel Xeon).", "pymatgen, Ewald sums of magnetic dipoles: 1 s on 4 vCPUs (AMD EPYC).", "Together these used 62 vCPU-minutes."]}}